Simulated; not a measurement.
{"formula": "Ca3GeO", "space_group": "Pnma", "property": "Raman spectrum", "method": {"name": "harmonic modes at Γ, from force constants, Born charges and Raman tensors by perturbation theory in r²SCAN, with Placzek's formula for a powder's areas at 532 nm and 300 K, off resonance", "program": "The DFT code, with our own scripts for the modes, their symmetries and their areas", "known_error": "In our tests on 40 insulators, half of 110 measured Raman lines were met within 1.4%, and nine in ten within 7%."}, "notes": ["Strongest means of largest area. Widths aren't calculated, and a narrow line may stand taller.", "Only a few kinds of bond are examined in naming a mode's motion, so it may also stretch others."], "caution": "Some of these results are doubtful; see the notes after them.", "values": {"lines_allowed_by_symmetry": 24, "strongest_line_cm-1": null, "strongest_line_percent_of_area": null, "strongest_line_efficiency_1e-9_per_cm_per_sr": null, "total_efficiency_1e-9_per_cm_per_sr": null, "lines": [{"frequency_cm-1": 27, "symmetry": "B2g", "area_percent_of_strongest": null, "kinetic_energy_and_motion": "Ca 99%"}, {"frequency_cm-1": 31, "symmetry": "Ag", "area_percent_of_strongest": null, "kinetic_energy_and_motion": "Ca 93%"}, {"frequency_cm-1": 32, "symmetry": "B1g", "area_percent_of_strongest": null, "kinetic_energy_and_motion": "Ca 97%"}, {"frequency_cm-1": 59, "symmetry": "Ag", "area_percent_of_strongest": null, "kinetic_energy_and_motion": "Ca 89%"}, {"frequency_cm-1": 104, "symmetry": "B2g", "area_percent_of_strongest": null, "kinetic_energy_and_motion": "Ge 93%"}, {"frequency_cm-1": 108, "symmetry": "Ag", "area_percent_of_strongest": null, "kinetic_energy_and_motion": "Ge 81%, Ca 19%"}, {"frequency_cm-1": 124, "symmetry": "B3g", "area_percent_of_strongest": null, "kinetic_energy_and_motion": "Ge 98%"}, {"frequency_cm-1": 126, "symmetry": "B2g", "area_percent_of_strongest": null, "kinetic_energy_and_motion": "Ge 97%"}, {"frequency_cm-1": 128, "symmetry": "B1g", "area_percent_of_strongest": null, "kinetic_energy_and_motion": "Ge 70%, Ca 30%"}, {"frequency_cm-1": 132, "symmetry": "Ag", "area_percent_of_strongest": null, "kinetic_energy_and_motion": "Ge 98%"}, {"frequency_cm-1": 151, "symmetry": "Ag", "area_percent_of_strongest": null, "kinetic_energy_and_motion": "Ca 97%"}, {"frequency_cm-1": 153, "symmetry": "B3g", "area_percent_of_strongest": null, "kinetic_energy_and_motion": "Ca 98%"}, {"frequency_cm-1": 163, "symmetry": "B1g", "area_percent_of_strongest": null, "kinetic_energy_and_motion": "Ca 76%, Ge 24%"}, {"frequency_cm-1": 170, "symmetry": "B2g", "area_percent_of_strongest": null, "kinetic_energy_and_motion": "Ca 92%"}, {"frequency_cm-1": 195, "symmetry": "B3g", "area_percent_of_strongest": null, "kinetic_energy_and_motion": "Ca 100%; stretches Ca–O"}, {"frequency_cm-1": 195, "symmetry": "B1g", "area_percent_of_strongest": null, "kinetic_energy_and_motion": "Ca 100%; stretches Ca–O"}, {"frequency_cm-1": 196, "symmetry": "Ag", "area_percent_of_strongest": null, "kinetic_energy_and_motion": "Ca 100%; stretches Ca–O"}, {"frequency_cm-1": 221, "symmetry": "B2g", "area_percent_of_strongest": null, "kinetic_energy_and_motion": "Ca 100%"}, {"frequency_cm-1": 222, "symmetry": "B3g", "area_percent_of_strongest": null, "kinetic_energy_and_motion": "Ca 100%"}, {"frequency_cm-1": 227, "symmetry": "Ag", "area_percent_of_strongest": null, "kinetic_energy_and_motion": "Ca 100%"}, {"frequency_cm-1": 254, "symmetry": "B2g", "area_percent_of_strongest": null, "kinetic_energy_and_motion": "Ca 100%"}, {"frequency_cm-1": 271, "symmetry": "B1g", "area_percent_of_strongest": null, "kinetic_energy_and_motion": "Ca 97%; stretches Ca–O"}, {"frequency_cm-1": 333, "symmetry": "B2g", "area_percent_of_strongest": null, "kinetic_energy_and_motion": "Ca 100%; stretches Ca–O"}, {"frequency_cm-1": 364, "symmetry": "B3g", "area_percent_of_strongest": null, "kinetic_energy_and_motion": "Ca 100%; stretches Ca–O"}], "optical_modes_by_where_symmetry_allows_them": {"Raman": "7Ag + 5B1g + 7B2g + 5B3g", "infrared": "9B1u + 7B2u + 9B3u", "neither Raman nor infrared": "8Au"}, "mean_electronic_permittivity": 12.95}, "structure": {"cell": {"a": 6.649, "b": 9.413, "c": 6.669}, "sites": [["Ca", "4c", 0.002, 0.25, 0.0384], ["Ca", "8d", 0.2353, 0.0195, 0.7353], ["Ge", "4c", 0.4934, 0.25, -0.0011], ["O", "4a", 0, 0, 0]], "relaxed_in": "r²SCAN", "starting_structure": "a measured one from the Crystallography Open Database"}, "ground_state": {"method": "r²SCAN", "program": "dft", "energy_above_hull_meV_per_atom": 0, "magnetic_order": "none"}, "notes_on_the_results": {"notes": ["In r²SCAN the least direct gap is only 0.43 eV, under our limit of 0.7 eV, below which a response of third order depends strongly on the gap, and may not be converged. So the lines' areas are unsettled, and nothing that rests on them counts as a value.", "Its lines under 50 cm⁻¹ aren't counted among the strongest, in the shares or in the efficiencies. They lie close to the laser's own line, and their areas go nearly as the inverse square of an unsure frequency. As calculated, and in percent of the strongest line above 50 cm⁻¹, those areas are 2 at 27, 22 at 31 and under 1 at 32 cm⁻¹.", "By the unsettled areas, the line of largest area above 50 cm⁻¹, at 59 cm⁻¹ and of symmetry Ag, has an efficiency of 280659 × 10⁻⁹ per cm and steradian, and 95% of the area of all the lines above 50 cm⁻¹. Together, they have 294835 × 10⁻⁹ per cm and steradian.", "In the vibration at 59 cm⁻¹, with the largest move of an atom taken as 0.1 Å, the first-order changes of length include −0.09 to +0.09 Å for Ca–Ge (3.09 to 3.58 Å long, and changing most at 3.58).", "For the three strongest lines above 50 cm⁻¹ by the unsettled areas, the sites with at least 15% of the kinetic energy are: Ca2 (48%) and Ca1 (41%) in the Ag line at 59 cm⁻¹; Ge (81%) in the Ag line at 108 cm⁻¹; Ca1 (52%) and Ca2 (48%) in the Ag line at 227 cm⁻¹. An element's sites are numbered in the structure's order.", "With a least direct gap of only 0.43 eV in r²SCAN, the Raman strengths are rough, and in our test a gap of 1.2 eV gave ZnO the wrong strongest line. They grow fast as a gap narrows, so any error in the gap shows in them, and a laser of 2.33 eV that is near the real gap, or above it, gives other strengths, by resonance.", "A separate calculation of its harmonic spectrum, by frozen waves, found no imaginary mode at its own wavevectors.", "The remaining notes are on the crystal's structure and ground state.", "In r²SCAN, a gap as narrow as this crystal's is often half the real one, or less."]}, "run_times": {"this_property": ["r²SCAN DFPT Γ-point phonons, permittivity and Born charges with their ground state (20 atoms, 96 k-points, 567-point k-mesh for the density and further k-points of its own for the field's response): 14 min on 16 vCPUs (AMD EPYC).", "r²SCAN DFPT Raman tensors and χ⁽²⁾ with their ground state (20 atoms, 48 k-points, 567-point k-mesh for the density and further k-points of its own for the field's response): 1.7 h on 16 vCPUs (AMD EPYC).", "Together these used 31 vCPU-hours."]}}